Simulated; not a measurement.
{"formula": "Hf2CrB2", "space_group": "P4/mbm", "property": "electric field gradients and quadrupole couplings", "method": {"name": "r²SCAN", "program": "dft", "known_error": "In our tests on 74 crystals, none a known magnet or with a U, 83 quadrupole couplings lay typically 10% from the measured ones, but small ones can be far off, and in four salts with nearly degenerate d orbitals Fe's Mössbauer splittings were mostly 1.6 to 3 times too large."}, "notes": ["The gradients are for atoms at rest. Vzz is the tensor's principal value of largest size. A coupling is the size of eQVzz/h, for the isotope's tabulated quadrupole moment Q (Stone, IAEA, INDC(NDS)-0833, 2021).", "Spin–orbit coupling is left out, which can move the gradients at and beside Hf. In our tests it moved some heavy elements' by next to nothing, and Bi's in Bi₂Se₃ by over half.", "The gradients are those of the magnetic state, whose order, uneven filling of the orbitals or slight distortion can give a site a gradient or an asymmetry that the structure's symmetry forbids. Where it makes a site's atoms differ, the largest is given. An NQR line leaves out the hyperfine field of that order, which would split it.", "The remaining notes are on the crystal's structure and ground state.", "r²SCAN puts the magnetic metals Cr, Fe and Co too low in energy beside many of their compounds, so one that has been made can seem unstable, most of all where that element is among its competing phases.", "r²SCAN can give a metal moments that are too large, or that the real one lacks, and can choose the wrong order."], "caution": "Some of these results are doubtful; see the notes after them.", "values": {"sites": {"Hf": {"Vzz_1e21_V_per_m2": -12.3, "asymmetry": 0.94, "isotope": "177Hf", "quadrupole_coupling_size_MHz": 1005, "highest_NQR_line_MHz": 195}, "Cr": {"Vzz_1e21_V_per_m2": 4.69, "asymmetry": 0.0, "isotope": "53Cr", "quadrupole_coupling_size_MHz": 17.0, "highest_NQR_line_MHz": 8.51}, "B": {"Vzz_1e21_V_per_m2": 0.1, "asymmetry": 0.89, "Vzz_axis": "at right angles to c", "isotope": "11B", "quadrupole_coupling_size_MHz": 0.098, "highest_NQR_line_MHz": 0.055}}}, "structure": {"cell": {"a": 6.138, "c": 3.384}, "sites": [["Hf", "4g", 0.1813, 0.6813, 0], ["Cr", "2b", 0, 0, 0.5], ["B", "4h", 0.3929, 0.8929, 0.5]], "relaxed_in": "r²SCAN", "starting_structure": "a calculated one from the Alexandria database"}, "ground_state": {"method": "r²SCAN", "program": "dft", "energy_above_hull_meV_per_atom": 49, "magnetic_order": "antiferromagnetic"}, "notes_on_the_results": {"notes": ["By Löwdin's projections, B's p orbital along the axis of Vzz holds 0.95 electrons, and the two across it 0.90 each on average. These counts move charge from anions to cations, so they compare only between sites with like neighbours, and to about 0.03 electron. In our tests an imbalance of under 0.2 electron followed the gradient poorly.", "At Hf and Cr, a coarser mesh of k-points may change the gradient by up to a quarter, or by 0.04 × 10²¹ V/m² where it is small.", "Where the asymmetry is near 1, Vzz's sign and axis say little."]}, "run_times": {"this_property": ["r²SCAN single point with electric field gradients, 2 runs (20 atoms, spin-polarised): 25 s (320 k-points) and 45 s (720 k-points) on 16 vCPUs.", "r²SCAN single point (20 atoms, 320 k-points, spin-polarised): 31 s on 16 vCPUs (AMD EPYC).", "Together these used 27 vCPU-minutes."]}}